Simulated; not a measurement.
{"formula": "TiC", "space_group": "Fm-3m", "property": "dilute substitutional solute", "of": {"solute": "W"}, "method": {"name": "r²SCAN supercell, relaxed in a fixed cell and corrected for its strain", "program": "dft", "known_error": "In pure non-magnetic metals, plain r²SCAN missed 22 measured heats of solution by 0.13 eV on average and up to 0.5, 32 changes of volume by 0.6 Å³ and up to 3.8, with transition metals' the worst, and 18 bindings with a vacancy by 0.07 eV and up to 0.2, and all three heats at saturation were 0.3 to 0.7 eV too high; no compound was checked."}, "notes": ["One atom of W took the place of one of Ti or C in a supercell of 72 atoms that repeats every 9.7 Å, and the atoms were relaxed in the fixed cell. Each of two unlike sites was calculated.", "No site between the atoms was calculated. Each relaxation kept its starting symmetry, so a lower form with less would have been missed. Zero-point motion and the entropy of vibrations are left out."], "values": {"replaces": "Ti", "heat_of_solution_from_its_element_eV": -0.94, "chemical_potential_of_the_replaced_atom_for_that_heat_from_its_element_eV": -1.96, "heat_of_solution_at_saturation_eV": -0.31, "change_of_volume_Å3_per_solute_atom": -0.3, "strongest_binding_with_a_neighbouring_vacancy_that_is_not_rare_at_that_chemical_potential_eV": 0.04, "that_vacancy_is_of": "C"}, "structure": {"cell": {"a": 4.328}, "sites": [["Ti", "4a", 0, 0, 0], ["C", "4b", 0.5, 0.5, 0.5]], "relaxed_in": "r²SCAN", "starting_structure": "a measured one from the Crystallography Open Database"}, "ground_state": {"method": "r²SCAN", "program": "dft", "energy_above_hull_meV_per_atom": 0, "magnetic_order": "none"}, "notes_on_the_results": {"notes": ["Its heat of solution on Ti is −0.94 eV, counted from bcc W (space group Im-3m), so dissolving it gives off heat. That is for the growth of the host that favours the solute most, with a chemical potential, counted from the element at 0 K, of −1.96 eV for Ti, in equilibrium with elemental C. It would be 9.00 eV on C, in the growth that favours each. So those differences aren't site preferences. In a growth in which the host is poorest in Ti, the W prefers the site of Ti to that of C by 10.88 eV. In a growth in which the host is poorest in C, the W prefers the site of Ti to that of C by 9.01 eV. At saturation the heat on Ti is −0.31 eV, with chemical potentials, counted from the elements at 0 K, of −0.64 eV for W and −1.96 eV for Ti, in equilibrium with solid Ti₅WC₆ from Alexandria. That heat depends on how stable solid Ti₅WC₆ really is, for which only a predicted structure was used. With little or no cost even then, it may dissolve far beyond the dilute limit, or form a compound that isn't listed.", "Relaxing moves the nearest atoms: 6 C by 0.01 Å inwards on average. By the cell's stress and the host's bulk modulus, each atom of W would shrink the crystal by 0.3 Å³, or 3% of a mean atom's volume. The W has next to no moment.", "Its binding energy with a vacancy of C at 2.16 Å is 0.04 eV, so they attract. There the W, which is on Ti, moves 0.15 Å away from the empty site. With other neighbours it is 0.51 eV for Ti at 3.06 Å. Each is counted from the solute and the vacancy in cells of their own, with every cell corrected for its strain. A lone vacancy takes 0.71 eV on C and 7.42 eV on Ti, in the growth for which the heat of solution is given. A kind that takes over 0.3 eV more than the cheapest is rare, and its binding doesn't count."]}, "run_times": {"this_property": ["Choice of a supercell: 4 s on 16 vCPUs (Intel Xeon).", "r²SCAN single point, 3 runs (2 atoms, 7,776 k-points): 40 to 48 s each on 4 vCPUs, summing to 2.3 min.", "r²SCAN single point, 14 runs: from 25 s (71 atoms, 3×3×3 k-mesh, spin-polarised) to 4.6 min (71 atoms, 6×6×6 k-mesh) on 16 vCPUs (AMD EPYC), summing to 23 min.", "r²SCAN relaxation in a fixed cell, 12 runs (3×3×3 k-mesh): from 15 s (72 atoms, 3 steps) to 81 s (71 atoms, 6 steps) on 16 vCPUs (AMD EPYC), summing to 7.3 min.", "Together these used 8.3 vCPU-hours.", "Its runs, timed or not, include those on the perfect crystal, but not any shared ones behind its elements' energies and its competing phases."]}}